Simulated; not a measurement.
{"material": "amorphous Hf₀.₈Al₀.₂O₁.₉ on 4H-SiC", "family": "amorphous insulators on GaN and silicon carbide", "design": {"channel": "4H-SiC", "host": "Hf", "guest": "Al", "share": 0.2, "nitrogen": 0}, "what": "one periodic stack of amorphous Hf₀.₈Al₀.₂O₁.₉ and 4H-SiC(0001), with two interfaces", "formula": "Al6Hf24C120H24O69Si120", "method": "Quenched from the melt with the learned potential PET-MAD, and partly relaxed in r²SCAN with the channel's inner planes held. The barriers use this stack's line-up, HSE06 edges for the channel, and dielectric-dependent PBE0 edges for the vibrating glass. The channel is two mirrored halves, whose backs are capped with hydrogen and face each other across a gap.", "check_against_measurements": {"summary": "Barriers for holes were compared with 18 photoemission values from three groups, mostly of simple oxides on GaN. A change of insulator within one group's values was 0.63 eV off, against 1.03 eV for predicting no change, but among the metal oxides alone it was hardly better than predicting no change. Barriers for electrons failed the same check (1.6 eV off, no better than no change), and oxynitrides, the interface's own dipole and the other properties are unchecked.", "properties": {"barrier for holes": {"bar": "missed, with an error in a change of 0.63 eV, where 0.5 was allowed and predicting no change gives 1.03", "least_change_taken_as_resolved": "0.65 eV"}}, "failed": {"barrier for electrons": "an error in a change of 1.63 eV, against a bar of 0.50 and 1.60 for predicting no change"}}, "known_limit": "Against 12 measured cases on GaN and SiC, ten of this method's conduction edges were within about 0.8 eV, as often high as low. MgO's was about 3 eV too low, and that of an oxide of Al and Ti 1.5 eV too high. So a change in the barrier for electrons between insulators was no better than predicting none.", "caveats": ["By our own rule, a cell is partly crystallised if its cations' strongest Bragg peak is over half a perfect crystal's. Glassy ones have 0.15 to 0.4 of it, and some lie between.", "The hybrid's gaps of these glasses can miss those of real films by about 2 eV either way. Silica's is 9.9 eV against a measured 8.9 (Afanas'ev and Stesmans, 2000), and MgO's barriers on GaN are 2.3 eV for holes and 0.1 for electrons, against a measured 1.2 and 2.8 (Supardan and colleagues, 2019)."], "against_photoemission": "This very pair wasn't compared. In the check's HfO₂ on 4H-SiC, the insulator's conduction edge over the channel's valence edge is 0.23 eV above one group's measured value, and the barrier for holes is 0.57 eV above one group's measured value. This design may miss by another amount.", "quench_ps": 13.8, "partly_crystallised": false, "strongest_bragg_peak_of_the_cations": 0.278, "barriers_ev": {"electrons": 1.567, "holes": 1.685}, "r2scan_gap_at_one_k_point_ev": 1.865, "largest_force_left_ev_angstrom": 0.043, "structure_from_learned_potential": {"lattice_angstrom": [[9.228, 5.328, 0.0], [-9.228, 5.328, 0.0], [0.0, 0.0, 43.303]], "sites_fractional": [["Si", 0.9954, 0.5034, 0.6328], ["Si", 0.1597, 0.8307, 0.6312], ["Si", 0.0004, 0.9977, 0.6343], ["Si", 0.1678, 0.3387, 0.6374], ["Si", 0.3281, 0.6671, 0.6319], ["Si", 0.3397, 0.1772, 0.636], ["Si", 0.5013, 0.5064, 0.632], ["Si", 0.6681, 0.8368, 0.6325], ["Si", 0.4996, 0.0016, 0.625], ["Si", 0.6687, 0.3392, 0.6333], ["Si", 0.829, 0.668, 0.6311], ["Si", 0.8368, 0.1647, 0.6346], ["C", 0.1643, 0.6673, 0.6175], ["C", 0.332, 0.0035, 0.62], ["C", 0.1682, 0.1697, 0.6215], ["C", 0.3309, 0.5017, 0.6187], ["C", 0.4986, 0.8338, 0.618], ["C", 0.5017, 0.3374, 0.6187], ["C", 0.6652, 0.6715, 0.617], ["C", 0.8356, 0.0006, 0.6184], ["C", 0.6686, 0.1686, 0.6197], ["C", 0.8312, 0.5014, 0.6169], ["C", 0.9981, 0.8347, 0.6172], ["C", 0.9997, 0.3354, 0.6204], ["Si", 0.1655, 0.6659, 0.5743], ["Si", 0.3326, 0.0013, 0.5744], ["Si", 0.1671, 0.168, 0.5763], ["Si", 0.3318, 0.4994, 0.5751], ["Si", 0.4998, 0.8327, 0.5737], ["Si", 0.5001, 0.3345, 0.5751], ["Si", 0.6666, 0.6675, 0.5742], ["Si", 0.8346, 1.0, 0.575], ["Si", 0.668, 0.1678, 0.5744], ["Si", 0.8329, 0.5002, 0.5743], ["Si", 0.9991, 0.8335, 0.5743], ["Si", 0.0005, 0.3334, 0.5759], ["C", 0.1667, 0.5, 0.5603], ["C", 0.3333, 0.8333, 0.5603], ["C", 0.1667, 1.0, 0.5603], ["C", 0.3333, 0.3333, 0.5603], ["C", 0.5, 0.6667, 0.5603], ["C", 0.5, 0.1667, 0.5603], ["C", 0.6667, 0.5, 0.5603], ["C", 0.8333, 0.8333, 0.5603], ["C", 0.6667, 1.0, 0.5603], ["C", 0.8333, 0.3333, 0.5603], ["C", 0.0, 0.6667, 0.5603], ["C", 0.0, 0.1667, 0.5603], ["Si", 0.1667, 0.5, 0.5166], ["Si", 0.3333, 0.8333, 0.5166], ["Si", 0.1667, 1.0, 0.5166], ["Si", 0.3333, 0.3333, 0.5166], ["Si", 0.5, 0.6667, 0.5166], ["Si", 0.5, 0.1667, 0.5166], ["Si", 0.6667, 0.5, 0.5166], ["Si", 0.8333, 0.8333, 0.5166], ["Si", 0.6667, 1.0, 0.5166], ["Si", 0.8333, 0.3333, 0.5166], ["Si", 0.0, 0.6667, 0.5166], ["Si", 0.0, 0.1667, 0.5166], ["C", 0.1667, 0.6667, 0.502], ["C", 0.3333, 0.0, 0.502], ["C", 0.1667, 0.1667, 0.502], ["C", 0.3333, 0.5, 0.502], ["C", 0.5, 0.8333, 0.502], ["C", 0.5, 0.3333, 0.502], ["C", 0.6667, 0.6667, 0.502], ["C", 0.8333, 0.0, 0.502], ["C", 0.6667, 0.1667, 0.502], ["C", 0.8333, 0.5, 0.502], ["C", 0.0, 0.8333, 0.502], ["C", 0.0, 0.3333, 0.502], ["Si", 0.1667, 0.6667, 0.4584], ["Si", 0.3333, 0.0, 0.4584], ["Si", 0.1667, 0.1667, 0.4584], ["Si", 0.3333, 0.5, 0.4584], ["Si", 0.5, 0.8333, 0.4584], ["Si", 0.5, 0.3333, 0.4584], ["Si", 0.6667, 0.6667, 0.4584], ["Si", 0.8333, 0.0, 0.4584], ["Si", 0.6667, 0.1667, 0.4584], ["Si", 0.8333, 0.5, 0.4584], ["Si", 0.0, 0.8333, 0.4584], ["Si", 0.0, 0.3333, 0.4584], ["C", 1.0, 0.5, 0.444], ["C", 0.1667, 0.8333, 0.444], ["C", 0.0, 0.0, 0.444], ["C", 0.1667, 0.3333, 0.444], ["C", 0.3333, 0.6667, 0.444], ["C", 0.3333, 0.1667, 0.444], ["C", 0.5, 0.5, 0.444], ["C", 0.6667, 0.8333, 0.444], ["C", 0.5, 1.0, 0.444], ["C", 0.6667, 0.3333, 0.444], ["C", 0.8333, 0.6667, 0.444], ["C", 0.8333, 0.1667, 0.444], ["Si", 1.0, 0.5, 0.4003], ["Si", 0.1667, 0.8333, 0.4003], ["Si", 0.0, 0.0, 0.4003], ["Si", 0.1667, 0.3333, 0.4003], ["Si", 0.3333, 0.6667, 0.4003], ["Si", 0.3333, 0.1667, 0.4003], ["Si", 0.5, 0.5, 0.4003], ["Si", 0.6667, 0.8333, 0.4003], ["Si", 0.5, 1.0, 0.4003], ["Si", 0.6667, 0.3333, 0.4003], ["Si", 0.8333, 0.6667, 0.4003], ["Si", 0.8333, 0.1667, 0.4003], ["C", 0.1667, 0.6667, 0.3857], ["C", 0.3333, 0.0, 0.3857], ["C", 0.1667, 0.1667, 0.3857], ["C", 0.3333, 0.5, 0.3857], ["C", 0.5, 0.8333, 0.3857], ["C", 0.5, 0.3333, 0.3857], ["C", 0.6667, 0.6667, 0.3857], ["C", 0.8333, 0.0, 0.3857], ["C", 0.6667, 0.1667, 0.3857], ["C", 0.8333, 0.5, 0.3857], ["C", 0.0, 0.8333, 0.3857], ["C", 0.0, 0.3333, 0.3857], ["H", 0.1667, 0.6667, 0.361], ["H", 0.3333, 0.0, 0.361], ["H", 0.1667, 0.1667, 0.361], ["H", 0.3333, 0.5, 0.361], ["H", 0.5, 0.8333, 0.361], ["H", 0.5, 0.3333, 0.361], ["H", 0.6667, 0.6667, 0.361], ["H", 0.8333, 0.0, 0.361], ["H", 0.6667, 0.1667, 0.361], ["H", 0.8333, 0.5, 0.361], ["H", 0.0, 0.8333, 0.361], ["H", 0.0, 0.3333, 0.361], ["Si", 0.0036, 0.5082, 0.9973], ["Si", 0.1659, 0.8331, 0.0009], ["Si", 0.9986, 0.0026, 0.9998], ["Si", 0.1662, 0.335, 0.9992], ["Si", 0.3347, 0.6719, 0.9994], ["Si", 0.334, 0.1744, 0.0027], ["Si", 0.5062, 0.5025, 0.0], ["Si", 0.662, 0.8316, 0.9997], ["Si", 0.5002, 0.0045, 0.0001], ["Si", 0.67, 0.3353, 0.9971], ["Si", 0.8341, 0.6688, 0.9994], ["Si", 0.8341, 0.167, 0.0009], ["C", 0.1678, 0.6689, 0.0147], ["C", 0.333, 0.0034, 0.0144], ["C", 0.1652, 0.1696, 0.0151], ["C", 0.3356, 0.5021, 0.0129], ["C", 0.4992, 0.8381, 0.0147], ["C", 0.5051, 0.3362, 0.0146], ["C", 0.6682, 0.6686, 0.0146], ["C", 0.8312, 0.9993, 0.0145], ["C", 0.6675, 0.1693, 0.0136], ["C", 0.834, 0.501, 0.0132], ["C", 0.0003, 0.8358, 0.0139], ["C", 0.0011, 0.3378, 0.0131], ["Si", 0.1666, 0.6667, 0.058], ["Si", 0.3333, 0.0001, 0.0584], ["Si", 0.1661, 0.1672, 0.0585], ["Si", 0.3336, 0.5003, 0.0575], ["Si", 0.4999, 0.8344, 0.0581], ["Si", 0.5019, 0.3344, 0.0582], ["Si", 0.6669, 0.6668, 0.0581], ["Si", 0.8328, 0.9996, 0.0581], ["Si", 0.6668, 0.1673, 0.0579], ["Si", 0.8332, 0.4997, 0.0573], ["Si", 0.9996, 0.8334, 0.0579], ["Si", 0.0006, 0.3347, 0.0575], ["C", 0.1667, 0.5, 0.0726], ["C", 0.3333, 0.8333, 0.0726], ["C", 0.1667, 1.0, 0.0726], ["C", 0.3333, 0.3333, 0.0726], ["C", 0.5, 0.6667, 0.0726], ["C", 0.5, 0.1667, 0.0726], ["C", 0.6667, 0.5, 0.0726], ["C", 0.8333, 0.8333, 0.0726], ["C", 0.6667, 1.0, 0.0726], ["C", 0.8333, 0.3333, 0.0726], ["C", 0.0, 0.6667, 0.0726], ["C", 0.0, 0.1667, 0.0726], ["Si", 0.1667, 0.5, 0.1163], ["Si", 0.3333, 0.8333, 0.1163], ["Si", 0.1667, 1.0, 0.1163], ["Si", 0.3333, 0.3333, 0.1163], ["Si", 0.5, 0.6667, 0.1163], ["Si", 0.5, 0.1667, 0.1163], ["Si", 0.6667, 0.5, 0.1163], ["Si", 0.8333, 0.8333, 0.1163], ["Si", 0.6667, 1.0, 0.1163], ["Si", 0.8333, 0.3333, 0.1163], ["Si", 0.0, 0.6667, 0.1163], ["Si", 0.0, 0.1667, 0.1163], ["C", 0.1667, 0.6667, 0.1309], ["C", 0.3333, 0.0, 0.1309], ["C", 0.1667, 0.1667, 0.1309], ["C", 0.3333, 0.5, 0.1309], ["C", 0.5, 0.8333, 0.1309], ["C", 0.5, 0.3333, 0.1309], ["C", 0.6667, 0.6667, 0.1309], ["C", 0.8333, 0.0, 0.1309], ["C", 0.6667, 0.1667, 0.1309], ["C", 0.8333, 0.5, 0.1309], ["C", 0.0, 0.8333, 0.1309], ["C", 0.0, 0.3333, 0.1309], ["Si", 0.1667, 0.6667, 0.1744], ["Si", 0.3333, 0.0, 0.1744], ["Si", 0.1667, 0.1667, 0.1744], ["Si", 0.3333, 0.5, 0.1744], ["Si", 0.5, 0.8333, 0.1744], ["Si", 0.5, 0.3333, 0.1744], ["Si", 0.6667, 0.6667, 0.1744], ["Si", 0.8333, 0.0, 0.1744], ["Si", 0.6667, 0.1667, 0.1744], ["Si", 0.8333, 0.5, 0.1744], ["Si", 0.0, 0.8333, 0.1744], ["Si", 0.0, 0.3333, 0.1744], ["C", 1.0, 0.5, 0.1888], ["C", 0.1667, 0.8333, 0.1888], ["C", 0.0, 0.0, 0.1888], ["C", 0.1667, 0.3333, 0.1888], ["C", 0.3333, 0.6667, 0.1888], ["C", 0.3333, 0.1667, 0.1888], ["C", 0.5, 0.5, 0.1888], ["C", 0.6667, 0.8333, 0.1888], ["C", 0.5, 1.0, 0.1888], ["C", 0.6667, 0.3333, 0.1888], ["C", 0.8333, 0.6667, 0.1888], ["C", 0.8333, 0.1667, 0.1888], ["Si", 1.0, 0.5, 0.2326], ["Si", 0.1667, 0.8333, 0.2326], ["Si", 0.0, 0.0, 0.2326], ["Si", 0.1667, 0.3333, 0.2326], ["Si", 0.3333, 0.6667, 0.2326], ["Si", 0.3333, 0.1667, 0.2326], ["Si", 0.5, 0.5, 0.2326], ["Si", 0.6667, 0.8333, 0.2326], ["Si", 0.5, 1.0, 0.2326], ["Si", 0.6667, 0.3333, 0.2326], ["Si", 0.8333, 0.6667, 0.2326], ["Si", 0.8333, 0.1667, 0.2326], ["C", 0.1667, 0.6667, 0.2471], ["C", 0.3333, 0.0, 0.2471], ["C", 0.1667, 0.1667, 0.2471], ["C", 0.3333, 0.5, 0.2471], ["C", 0.5, 0.8333, 0.2471], ["C", 0.5, 0.3333, 0.2471], ["C", 0.6667, 0.6667, 0.2471], ["C", 0.8333, 0.0, 0.2471], ["C", 0.6667, 0.1667, 0.2471], ["C", 0.8333, 0.5, 0.2471], ["C", 0.0, 0.8333, 0.2471], ["C", 0.0, 0.3333, 0.2471], ["H", 0.1667, 0.6667, 0.2719], ["H", 0.3333, 0.0, 0.2719], ["H", 0.1667, 0.1667, 0.2719], ["H", 0.3333, 0.5, 0.2719], ["H", 0.5, 0.8333, 0.2719], ["H", 0.5, 0.3333, 0.2719], ["H", 0.6667, 0.6667, 0.2719], ["H", 0.8333, 0.0, 0.2719], ["H", 0.6667, 0.1667, 0.2719], ["H", 0.8333, 0.5, 0.2719], ["H", 0.0, 0.8333, 0.2719], ["H", 0.0, 0.3333, 0.2719], ["O", 0.2425, 0.656, 0.8146], ["O", 0.7534, 0.355, 0.8508], ["Hf", 0.4799, 0.5376, 0.8713], ["O", 0.5182, 0.4878, 0.9621], ["Hf", 0.0715, 0.6808, 0.9233], ["O", 0.2012, 0.8884, 0.7216], ["O", 0.34, 0.6843, 0.9623], ["O", 0.2977, 0.0506, 0.9116], ["O", 0.3765, 0.906, 0.7697], ["O", 0.3648, 0.3582, 0.8353], ["O", 0.4054, 0.9398, 0.8525], ["O", 0.6719, 0.7686, 0.7242], ["Hf", 0.0548, 0.0754, 0.7604], ["O", 0.3655, 0.1942, 0.6734], ["O", 0.1787, 0.8459, 0.9625], ["Hf", 0.3664, 0.7028, 0.776], ["O", 0.5782, 0.8696, 0.7845], ["Hf", 0.8857, 0.123, 0.819], ["O", 0.2465, 0.2093, 0.7336], ["Al", 0.1146, 0.0101, 0.8939], ["O", 0.9512, 0.9057, 0.7282], ["O", 0.6365, 0.8125, 0.9631], ["O", 0.3338, 0.1765, 0.9643], ["O", 0.9963, 0.0167, 0.9624], ["O", 0.6777, 0.4765, 0.7199], ["O", 0.5666, 0.1464, 0.8923], ["O", 0.1951, 0.0213, 0.7806], ["O", 0.4994, 0.7546, 0.8764], ["O", 0.8615, 0.9985, 0.7805], ["Al", 0.302, 0.0017, 0.7518], ["O", 0.085, 0.4941, 0.7216], ["O", 0.042, 0.8277, 0.906], ["O", 0.4053, 0.4734, 0.7217], ["O", 0.4905, 0.0226, 0.9606], ["O", 0.5115, 0.4002, 0.9021], ["Al", 0.3929, 0.987, 0.8904], ["O", 0.9924, 0.9743, 0.6723], ["O", 0.3279, 0.6806, 0.6699], ["O", 0.4701, 0.1633, 0.813], ["Hf", 0.4522, 0.3061, 0.7128], ["Hf", 0.3013, 0.7162, 0.8595], ["O", 0.1761, 0.3523, 0.6748], ["Hf", 0.817, 0.0043, 0.705], ["Hf", 0.2311, 0.4296, 0.8155], ["O", 0.0197, 0.5362, 0.9604], ["Hf", 0.5903, 0.0545, 0.765], ["O", 0.4736, 0.1568, 0.7408], ["O", 0.6559, 0.9656, 0.9149], ["O", 0.2233, 0.4662, 0.7695], ["O", 0.1711, 0.2016, 0.9088], ["Hf", 0.4892, 0.7523, 0.9285], ["O", 0.7349, 0.0641, 0.8546], ["Al", 0.8216, 0.5152, 0.6887], ["O", 0.6729, 0.3276, 0.9582], ["O", 0.656, 0.8414, 0.6702], ["O", 0.8361, 0.1417, 0.6714], ["O", 0.9291, 0.9984, 0.8977], ["O", 0.8868, 0.2606, 0.9076], ["O", 0.6848, 0.3512, 0.6705], ["O", 0.1463, 0.8228, 0.6685], ["O", 0.1797, 0.0372, 0.856], ["O", 0.3246, 0.8121, 0.9087], ["Hf", 0.6857, 0.1604, 0.9295], ["O", 0.6561, 0.6786, 0.8475], ["O", 0.3589, 0.7091, 0.7272], ["Hf", 0.3441, 0.3502, 0.9324], ["O", 0.1629, 0.3211, 0.9608], ["O", 0.8589, 0.5203, 0.9072], ["O", 0.5051, 0.5229, 0.669], ["O", 0.832, 0.664, 0.9617], ["O", 0.8194, 0.6613, 0.6682], ["Hf", 0.6086, 0.1522, 0.8419], ["O", 0.7283, 0.1624, 0.8002], ["Hf", 0.6836, 0.7689, 0.8047], ["Hf", 0.7022, 0.5416, 0.928], ["O", 0.9572, 0.669, 0.7143], ["O", 0.2892, 0.5212, 0.8583], ["O", 0.988, 0.1763, 0.7288], ["O", 0.6632, 0.6911, 0.9074], ["Hf", 0.7338, 0.88, 0.8767], ["O", 0.8322, 0.1613, 0.9627], ["O", 0.1153, 0.2032, 0.8025], ["O", 0.6769, 0.0361, 0.7275], ["O", 0.9878, 0.5265, 0.6699], ["Hf", 0.4906, 0.6648, 0.6989], ["O", 0.1022, 0.6052, 0.8803], ["O", 0.0142, 0.3347, 0.8376], ["O", 0.8417, 0.9253, 0.8352], ["Al", 0.3201, 0.0147, 0.9497], ["Hf", 0.1755, 0.3717, 0.7231], ["Hf", 0.984, 0.148, 0.9317], ["O", 0.7761, 0.6808, 0.7812], ["Hf", 0.7902, 0.6801, 0.7373], ["O", 0.4633, 0.6113, 0.8006], ["Hf", 0.9272, 0.4043, 0.8731], ["Hf", 0.1712, 0.6823, 0.7032], ["O", 0.3728, 0.5346, 0.9146], ["Hf", 0.2809, 0.1497, 0.821], ["Al", 0.0508, 0.8701, 0.6977]]}, "structure_after_r2scan": {"lattice_angstrom": [[9.228, 5.328, 0.0], [-9.228, 5.328, 0.0], [0.0, 0.0, 43.303]], "sites_fractional": [["Si", 0.9959, 0.5009, 0.6328], ["Si", 0.1603, 0.8283, 0.6314], ["Si", 0.0007, 0.9955, 0.6346], ["Si", 0.1679, 0.3363, 0.6373], ["Si", 0.3285, 0.665, 0.632], ["Si", 0.3394, 0.1742, 0.636], ["Si", 0.5015, 0.5038, 0.6322], ["Si", 0.6679, 0.8347, 0.6327], ["Si", 0.4995, 0.0002, 0.6255], ["Si", 0.6687, 0.3369, 0.6332], ["Si", 0.8299, 0.6663, 0.6315], ["Si", 0.8364, 0.1622, 0.635], ["C", 0.1648, 0.6653, 0.6175], ["C", 0.3317, 0.0013, 0.6198], ["C", 0.168, 0.1676, 0.6216], ["C", 0.3315, 0.4999, 0.6187], ["C", 0.4986, 0.8326, 0.6182], ["C", 0.5015, 0.3352, 0.6187], ["C", 0.666, 0.6696, 0.6173], ["C", 0.8356, 0.9987, 0.6187], ["C", 0.6688, 0.1668, 0.6197], ["C", 0.8319, 0.5, 0.617], ["C", 0.9985, 0.8328, 0.6173], ["C", 0.9996, 0.3331, 0.6205], ["Si", 0.1655, 0.6654, 0.5744], ["Si", 0.3325, 0.0006, 0.5744], ["Si", 0.1671, 0.1676, 0.5764], ["Si", 0.3319, 0.499, 0.5752], ["Si", 0.4999, 0.8325, 0.5739], ["Si", 0.5001, 0.3341, 0.5752], ["Si", 0.667, 0.6674, 0.5745], ["Si", 0.8347, 0.9996, 0.5752], ["Si", 0.6679, 0.1673, 0.5745], ["Si", 0.8329, 0.5001, 0.5744], ["Si", 0.9991, 0.833, 0.5745], ["Si", 0.0004, 0.3329, 0.576], ["C", 0.1667, 0.5, 0.5603], ["C", 0.3333, 0.8333, 0.5603], ["C", 0.1667, 1.0, 0.5603], ["C", 0.3333, 0.3333, 0.5603], ["C", 0.5, 0.6667, 0.5603], ["C", 0.5, 0.1667, 0.5603], ["C", 0.6667, 0.5, 0.5603], ["C", 0.8333, 0.8333, 0.5603], ["C", 0.6667, 1.0, 0.5603], ["C", 0.8333, 0.3333, 0.5603], ["C", 0.0, 0.6667, 0.5603], ["C", 0.0, 0.1667, 0.5603], ["Si", 0.1667, 0.5, 0.5166], ["Si", 0.3333, 0.8333, 0.5166], ["Si", 0.1667, 1.0, 0.5166], ["Si", 0.3333, 0.3333, 0.5166], ["Si", 0.5, 0.6667, 0.5166], ["Si", 0.5, 0.1667, 0.5166], ["Si", 0.6667, 0.5, 0.5166], ["Si", 0.8333, 0.8333, 0.5166], ["Si", 0.6667, 1.0, 0.5166], ["Si", 0.8333, 0.3333, 0.5166], ["Si", 0.0, 0.6667, 0.5166], ["Si", 0.0, 0.1667, 0.5166], ["C", 0.1667, 0.6667, 0.502], ["C", 0.3333, 0.0, 0.502], ["C", 0.1667, 0.1667, 0.502], ["C", 0.3333, 0.5, 0.502], ["C", 0.5, 0.8333, 0.502], ["C", 0.5, 0.3333, 0.502], ["C", 0.6667, 0.6667, 0.502], ["C", 0.8333, 0.0, 0.502], ["C", 0.6667, 0.1667, 0.502], ["C", 0.8333, 0.5, 0.502], ["C", 0.0, 0.8333, 0.502], ["C", 0.0, 0.3333, 0.502], ["Si", 0.1667, 0.6667, 0.4584], ["Si", 0.3333, 0.0, 0.4584], ["Si", 0.1667, 0.1667, 0.4584], ["Si", 0.3333, 0.5, 0.4584], ["Si", 0.5, 0.8333, 0.4584], ["Si", 0.5, 0.3333, 0.4584], ["Si", 0.6667, 0.6667, 0.4584], ["Si", 0.8333, 0.0, 0.4584], ["Si", 0.6667, 0.1667, 0.4584], ["Si", 0.8333, 0.5, 0.4584], ["Si", 0.0, 0.8333, 0.4584], ["Si", 0.0, 0.3333, 0.4584], ["C", 1.0, 0.5, 0.444], ["C", 0.1667, 0.8333, 0.444], ["C", 0.0, 0.0, 0.444], ["C", 0.1667, 0.3333, 0.444], ["C", 0.3333, 0.6667, 0.444], ["C", 0.3333, 0.1667, 0.444], ["C", 0.5, 0.5, 0.444], ["C", 0.6667, 0.8333, 0.444], ["C", 0.5, 1.0, 0.444], ["C", 0.6667, 0.3333, 0.444], ["C", 0.8333, 0.6667, 0.444], ["C", 0.8333, 0.1667, 0.444], ["Si", 1.0, 0.5, 0.4003], ["Si", 0.1667, 0.8333, 0.4003], ["Si", 0.0, 0.0, 0.4003], ["Si", 0.1667, 0.3333, 0.4003], ["Si", 0.3333, 0.6667, 0.4003], ["Si", 0.3333, 0.1667, 0.4003], ["Si", 0.5, 0.5, 0.4003], ["Si", 0.6667, 0.8333, 0.4003], ["Si", 0.5, 1.0, 0.4003], ["Si", 0.6667, 0.3333, 0.4003], ["Si", 0.8333, 0.6667, 0.4003], ["Si", 0.8333, 0.1667, 0.4003], ["C", 0.1667, 0.6667, 0.3857], ["C", 0.3333, 0.0, 0.3857], ["C", 0.1667, 0.1667, 0.3857], ["C", 0.3333, 0.5, 0.3857], ["C", 0.5, 0.8333, 0.3857], ["C", 0.5, 0.3333, 0.3857], ["C", 0.6667, 0.6667, 0.3857], ["C", 0.8333, 0.0, 0.3857], ["C", 0.6667, 0.1667, 0.3857], ["C", 0.8333, 0.5, 0.3857], ["C", 0.0, 0.8333, 0.3857], ["C", 0.0, 0.3333, 0.3857], ["H", 0.1667, 0.6667, 0.361], ["H", 0.3333, 0.0, 0.361], ["H", 0.1667, 0.1667, 0.361], ["H", 0.3333, 0.5, 0.361], ["H", 0.5, 0.8333, 0.361], ["H", 0.5, 0.3333, 0.361], ["H", 0.6667, 0.6667, 0.361], ["H", 0.8333, 0.0, 0.361], ["H", 0.6667, 0.1667, 0.361], ["H", 0.8333, 0.5, 0.361], ["H", 0.0, 0.8333, 0.361], ["H", 0.0, 0.3333, 0.361], ["Si", 0.0031, 0.5049, 0.9977], ["Si", 0.165, 0.8297, 0.001], ["Si", 0.998, 0.9988, 0.0002], ["Si", 0.1651, 0.3315, 0.9993], ["Si", 0.3342, 0.6685, 0.9994], ["Si", 0.3331, 0.1705, 0.0029], ["Si", 0.5045, 0.4989, 0.0003], ["Si", 0.662, 0.8282, 0.0], ["Si", 0.5002, 0.0012, 0.0004], ["Si", 0.6692, 0.3325, 0.9975], ["Si", 0.8327, 0.6649, 0.9996], ["Si", 0.8335, 0.1636, 0.001], ["C", 0.1677, 0.6663, 0.0148], ["C", 0.3326, 0.0003, 0.0145], ["C", 0.1648, 0.1666, 0.0152], ["C", 0.3344, 0.4991, 0.013], ["C", 0.4991, 0.8351, 0.0147], ["C", 0.5037, 0.333, 0.0148], ["C", 0.6675, 0.6654, 0.0149], ["C", 0.8309, 0.9964, 0.0147], ["C", 0.6673, 0.1666, 0.0137], ["C", 0.8336, 0.4983, 0.0134], ["C", 0.9994, 0.8322, 0.014], ["C", 0.0002, 0.3346, 0.0131], ["Si", 0.1666, 0.6663, 0.058], ["Si", 0.3332, 0.9996, 0.0584], ["Si", 0.1659, 0.1668, 0.0584], ["Si", 0.3334, 0.4997, 0.0575], ["Si", 0.4998, 0.8339, 0.0581], ["Si", 0.5016, 0.3338, 0.0582], ["Si", 0.6668, 0.6662, 0.0581], ["Si", 0.8326, 0.9989, 0.0581], ["Si", 0.6667, 0.1669, 0.0578], ["Si", 0.8331, 0.4991, 0.0573], ["Si", 0.9994, 0.8328, 0.0579], ["Si", 0.0003, 0.3341, 0.0575], ["C", 0.1667, 0.5, 0.0726], ["C", 0.3333, 0.8333, 0.0726], ["C", 0.1667, 1.0, 0.0726], ["C", 0.3333, 0.3333, 0.0726], ["C", 0.5, 0.6667, 0.0726], ["C", 0.5, 0.1667, 0.0726], ["C", 0.6667, 0.5, 0.0726], ["C", 0.8333, 0.8333, 0.0726], ["C", 0.6667, 1.0, 0.0726], ["C", 0.8333, 0.3333, 0.0726], ["C", 0.0, 0.6667, 0.0726], ["C", 0.0, 0.1667, 0.0726], ["Si", 0.1667, 0.5, 0.1163], ["Si", 0.3333, 0.8333, 0.1163], ["Si", 0.1667, 1.0, 0.1163], ["Si", 0.3333, 0.3333, 0.1163], ["Si", 0.5, 0.6667, 0.1163], ["Si", 0.5, 0.1667, 0.1163], ["Si", 0.6667, 0.5, 0.1163], ["Si", 0.8333, 0.8333, 0.1163], ["Si", 0.6667, 1.0, 0.1163], ["Si", 0.8333, 0.3333, 0.1163], ["Si", 0.0, 0.6667, 0.1163], ["Si", 0.0, 0.1667, 0.1163], ["C", 0.1667, 0.6667, 0.1309], ["C", 0.3333, 0.0, 0.1309], ["C", 0.1667, 0.1667, 0.1309], ["C", 0.3333, 0.5, 0.1309], ["C", 0.5, 0.8333, 0.1309], ["C", 0.5, 0.3333, 0.1309], ["C", 0.6667, 0.6667, 0.1309], ["C", 0.8333, 0.0, 0.1309], ["C", 0.6667, 0.1667, 0.1309], ["C", 0.8333, 0.5, 0.1309], ["C", 0.0, 0.8333, 0.1309], ["C", 0.0, 0.3333, 0.1309], ["Si", 0.1667, 0.6667, 0.1744], ["Si", 0.3333, 0.0, 0.1744], ["Si", 0.1667, 0.1667, 0.1744], ["Si", 0.3333, 0.5, 0.1744], ["Si", 0.5, 0.8333, 0.1744], ["Si", 0.5, 0.3333, 0.1744], ["Si", 0.6667, 0.6667, 0.1744], ["Si", 0.8333, 0.0, 0.1744], ["Si", 0.6667, 0.1667, 0.1744], ["Si", 0.8333, 0.5, 0.1744], ["Si", 0.0, 0.8333, 0.1744], ["Si", 0.0, 0.3333, 0.1744], ["C", 1.0, 0.5, 0.1888], ["C", 0.1667, 0.8333, 0.1888], ["C", 0.0, 0.0, 0.1888], ["C", 0.1667, 0.3333, 0.1888], ["C", 0.3333, 0.6667, 0.1888], ["C", 0.3333, 0.1667, 0.1888], ["C", 0.5, 0.5, 0.1888], ["C", 0.6667, 0.8333, 0.1888], ["C", 0.5, 1.0, 0.1888], ["C", 0.6667, 0.3333, 0.1888], ["C", 0.8333, 0.6667, 0.1888], ["C", 0.8333, 0.1667, 0.1888], ["Si", 1.0, 0.5, 0.2326], ["Si", 0.1667, 0.8333, 0.2326], ["Si", 0.0, 0.0, 0.2326], ["Si", 0.1667, 0.3333, 0.2326], ["Si", 0.3333, 0.6667, 0.2326], ["Si", 0.3333, 0.1667, 0.2326], ["Si", 0.5, 0.5, 0.2326], ["Si", 0.6667, 0.8333, 0.2326], ["Si", 0.5, 1.0, 0.2326], ["Si", 0.6667, 0.3333, 0.2326], ["Si", 0.8333, 0.6667, 0.2326], ["Si", 0.8333, 0.1667, 0.2326], ["C", 0.1667, 0.6667, 0.2471], ["C", 0.3333, 0.0, 0.2471], ["C", 0.1667, 0.1667, 0.2471], ["C", 0.3333, 0.5, 0.2471], ["C", 0.5, 0.8333, 0.2471], ["C", 0.5, 0.3333, 0.2471], ["C", 0.6667, 0.6667, 0.2471], ["C", 0.8333, 0.0, 0.2471], ["C", 0.6667, 0.1667, 0.2471], ["C", 0.8333, 0.5, 0.2471], ["C", 0.0, 0.8333, 0.2471], ["C", 0.0, 0.3333, 0.2471], ["H", 0.1667, 0.6667, 0.2719], ["H", 0.3333, 0.0, 0.2719], ["H", 0.1667, 0.1667, 0.2719], ["H", 0.3333, 0.5, 0.2719], ["H", 0.5, 0.8333, 0.2719], ["H", 0.5, 0.3333, 0.2719], ["H", 0.6667, 0.6667, 0.2719], ["H", 0.8333, 0.0, 0.2719], ["H", 0.6667, 0.1667, 0.2719], ["H", 0.8333, 0.5, 0.2719], ["H", 0.0, 0.8333, 0.2719], ["H", 0.0, 0.3333, 0.2719], ["O", 0.2442, 0.6447, 0.8148], ["O", 0.7533, 0.3419, 0.8514], ["Hf", 0.4809, 0.5264, 0.8718], ["O", 0.5135, 0.4825, 0.9624], ["Hf", 0.0759, 0.6728, 0.9235], ["O", 0.2002, 0.879, 0.7217], ["O", 0.3406, 0.6796, 0.9622], ["O", 0.2968, 0.0412, 0.9119], ["O", 0.377, 0.8951, 0.7696], ["O", 0.3645, 0.3453, 0.8351], ["O", 0.4058, 0.9277, 0.8527], ["O", 0.6707, 0.7576, 0.7246], ["Hf", 0.0563, 0.0655, 0.7604], ["O", 0.3643, 0.1868, 0.6733], ["O", 0.1791, 0.8415, 0.9627], ["Hf", 0.3665, 0.6913, 0.7764], ["O", 0.5778, 0.8588, 0.7853], ["Hf", 0.8864, 0.1099, 0.8192], ["O", 0.2486, 0.2007, 0.7337], ["Al", 0.114, 0.0001, 0.8942], ["O", 0.9508, 0.8955, 0.7282], ["O", 0.6376, 0.806, 0.9635], ["O", 0.3327, 0.1706, 0.9645], ["O", 0.9953, 0.0092, 0.9628], ["O", 0.6772, 0.4689, 0.72], ["O", 0.5639, 0.1342, 0.8924], ["O", 0.1962, 0.0104, 0.7803], ["O", 0.5005, 0.7452, 0.8771], ["O", 0.8625, 0.9852, 0.7808], ["Al", 0.304, 0.9916, 0.7516], ["O", 0.0832, 0.485, 0.7218], ["O", 0.0436, 0.817, 0.9059], ["O", 0.4049, 0.4649, 0.7217], ["O", 0.491, 0.0187, 0.9609], ["O", 0.5095, 0.3882, 0.9029], ["Al", 0.3891, 0.9759, 0.8903], ["O", 0.9926, 0.9699, 0.6725], ["O", 0.3277, 0.675, 0.6701], ["O", 0.4705, 0.1509, 0.8134], ["Hf", 0.4521, 0.2973, 0.7128], ["Hf", 0.3019, 0.7045, 0.8598], ["O", 0.1761, 0.3482, 0.6747], ["Hf", 0.8181, 0.9972, 0.7047], ["Hf", 0.2307, 0.4167, 0.8157], ["O", 0.0195, 0.5305, 0.9607], ["Hf", 0.591, 0.043, 0.7656], ["O", 0.4746, 0.1473, 0.7407], ["O", 0.6571, 0.9573, 0.9155], ["O", 0.2228, 0.4543, 0.7697], ["O", 0.1694, 0.1909, 0.9091], ["Hf", 0.4913, 0.7413, 0.929], ["O", 0.7351, 0.0507, 0.855], ["Al", 0.8219, 0.5091, 0.6888], ["O", 0.6713, 0.3249, 0.9586], ["O", 0.655, 0.8363, 0.6705], ["O", 0.8351, 0.137, 0.6718], ["O", 0.9289, 0.9868, 0.8982], ["O", 0.8851, 0.2489, 0.9075], ["O", 0.6854, 0.347, 0.6703], ["O", 0.1459, 0.817, 0.6686], ["O", 0.1828, 0.0279, 0.8563], ["O", 0.3223, 0.8019, 0.9088], ["Hf", 0.6839, 0.1496, 0.9295], ["O", 0.6549, 0.6672, 0.8477], ["O", 0.3571, 0.6978, 0.7274], ["Hf", 0.342, 0.3411, 0.9328], ["O", 0.1615, 0.3149, 0.9609], ["O", 0.8597, 0.5093, 0.9077], ["O", 0.5064, 0.5177, 0.6692], ["O", 0.8285, 0.6563, 0.962], ["O", 0.8235, 0.6589, 0.6688], ["Hf", 0.6092, 0.1392, 0.8423], ["O", 0.7289, 0.1493, 0.8009], ["Hf", 0.6839, 0.7563, 0.8047], ["Hf", 0.7024, 0.5285, 0.9288], ["O", 0.9574, 0.6593, 0.7148], ["O", 0.2936, 0.512, 0.8579], ["O", 0.9904, 0.1673, 0.729], ["O", 0.6604, 0.6782, 0.9078], ["Hf", 0.7344, 0.868, 0.8768], ["O", 0.8308, 0.1551, 0.9629], ["O", 0.1155, 0.1909, 0.8025], ["O", 0.6788, 0.0258, 0.7282], ["O", 0.9884, 0.5209, 0.6701], ["Hf", 0.4902, 0.6577, 0.699], ["O", 0.1041, 0.5918, 0.8808], ["O", 0.0153, 0.3215, 0.8384], ["O", 0.8432, 0.9126, 0.8355], ["Al", 0.3204, 0.0096, 0.9499], ["Hf", 0.1757, 0.3646, 0.7233], ["Hf", 0.9823, 0.1384, 0.9321], ["O", 0.7746, 0.6664, 0.7814], ["Hf", 0.7903, 0.6713, 0.7377], ["O", 0.465, 0.599, 0.8], ["Hf", 0.9278, 0.3933, 0.8735], ["Hf", 0.1696, 0.6729, 0.7032], ["O", 0.3697, 0.5246, 0.9146], ["Hf", 0.2813, 0.1377, 0.8208], ["Al", 0.0492, 0.8609, 0.6975]]}, "definitions": "The barrier for holes is the channel's valence edge less the insulator's, and that for electrons is the insulator's conduction edge less the channel's. By our own rule, the glass's valence edge passes over one filled level for every 20 anions, which in oxides usually puts it 0.2 to 0.7 eV under the highest, and with nitrogen can put it further. Its conduction edge passes over up to as many empty levels that are spread over fewer than ten atoms.", "run_times": ["r²SCAN and HSE06 on the channel's crystal (8 atoms): 8 s on 16 vCPUs (Intel Xeon).", "melt, quench and vibrations of the glass with PET-MAD, 6 runs (116 atoms): 1,861 to 2,797 s each on 4 vCPUs (AMD EPYC).", "r²SCAN relaxation of the glass in the DFT code, 6 runs (116 atoms): 190 to 754 s each on 16 vCPUs (AMD EPYC, Intel Xeon).", "levels of the glass in the DFT code, once with HSE06 and twice with dielectric-dependent PBE0, 6 runs (116 atoms): 586 to 992 s each on 16 vCPUs (AMD EPYC, Intel Xeon).", "melt and quench of the insulator on the channel with PET-MAD, 10 runs (267 atoms): 998 to 1,967 s each on 16 vCPUs (AMD EPYC).", "r²SCAN relaxation of the stack in the DFT code, 10 runs (363 atoms): 202 to 383 s each on 16 vCPUs (AMD EPYC, Intel Xeon)."]}